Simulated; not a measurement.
{"step": "CH2CO* → CH2C* + O*", "face": "Ir(100)", "about": "Part of a network of reactions for the thermal atomic layer deposition of Ir on itself. The slab was cut from the crystal at rev-vdW-DF2's lattice (a = 3.859 Å), and is 7.7 Å thick, with its lowest 60% of atoms held. In rev-vdW-DF2 its surface energy is 22% above that of the lowest face that was tried, (111). In rev-vdW-DF2's tests of this slab with Cl, CO and an adatom, a finer k-mesh than the energies' moved an energy of adsorption by up to 0.009 eV (0.5%), a wider cell (where the site was the same) by 0.02 eV (0.9%), and more held layers by 0.06 eV (3.3%), where the percentages are of those energies' mean size. This face is as it was cut. A real clean Ir(100) takes on a denser, nearly hexagonal top layer, which many adsorbates undo, and which wasn't calculated.", "method": "Plane-wave PAW DFT in our DFT code. rev-vdW-DF2 made the structures and vibrations, from starts that learned potentials proposed, and r²SCAN+rVV10, optB88-vdW and RPBE are single points on those structures. optB88-vdW is close kin to rev-vdW-DF2, so their agreement shows little, and RPBE has no dispersion, so it binds large fragments too weakly. A star marks what is adsorbed. Each fragment is alone in its cell on a clean face, where a film that grows is crowded and rough. Energies are electronic, with no zero-point energy unless they say so. The slab is Ir80, with its lowest 48 atoms held, in a cell of 1.19 nm² by 22.5 Å, with a dipole correction. Its k-mesh is 2×2 shifted for structures and 3×3 shifted for energies, which are extrapolated from a Gaussian smearing of 0.2 eV. Each energy had a search for lower electronic states. rev-vdW-DF2's also tested for a magnet, and the other methods have spin only where it found one. Wavenumbers are with the slab held still, so by the reduced mass the stretch of a bond to one of its atoms is too low, by up to about half where that atom is much the lighter. Reactants and products are each at their lowest found, and apart, from runs that aren't among those timed here. Free molecules and solids were relaxed in rev-vdW-DF2 too, in cells and meshes of their own, and each method has one cutoff for them and the slab. Atoms count as bonded within 1.22 times the sum of their covalent radii plus 0.1 Å, and hollows of different stacking aren't told apart.", "search": "The learned potential PET-MAD began 18 scans and 40 guesses with the bonds half made, and refined the lowest, which it also tried at 24 other places. Another learned potential climbed from 32 copies of the lowest tops. DFT tried 1 of the lowest paths, and a lower one may exist. Moves between sites and conformers are taken to be faster than the step. One calculator jumped between all these structures, which is the likely cause of any warning on its trajectory's energy.", "known_errors": ["Against 15 barriers of small molecules on Ru, Rh, Ir and NiAl, derived from measurements (three are those of functionals that match molecular beams, one of them RPBE), the mean absolute error was 0.41 eV (46% of the mean size) in rev-vdW-DF2, 0.50 (55%) in r²SCAN+rVV10, 0.35 (39%) in optB88-vdW and 0.16 (18%) in RPBE. On average rev-vdW-DF2 put the 7 from the gas 0.56 eV (77%) too low, the 5 splittings on the surface 0.29 eV (31%) too low and the 3 recombinations 0.28 eV (22%) too high. In rev-vdW-DF2, 29 differences between them of over 0.2 eV (0.87 on average) were 58% off, and 86% had the right sign. So rev-vdW-DF2 missed our pass mark (0.2 eV and 25%, with differences under 50% off and 85% right in sign). RPBE met it. Trends between faces are barely tested. No measured case had a halogen, a precursor or a large ligand, or was on Mo or a silicide.", "A random 162 steps were searched again on PET-MAD alone, about three times as hard and from another seed. In rev-vdW-DF2 its top was over 0.1 eV lower (about 14% of a typical barrier) in 24, and that much higher in 11. Only 10 of the lower ones were converged saddles that lead to the products, and those were at most 0.5 eV lower.", "As a test of the program alone, VASP made r²SCAN+rVV10 single points on the same structures for 1099 steps of smaller fragments without spin. Its barriers differed from our DFT code's by a mean 0.004 eV (0.6% of their mean size), and by at most 0.03."], "outcome": "The top is a saddle that was converged on DFT's forces, with a negative curvature along its mode. DFT relaxations from its two sides gave the structures before and after it. Those could stop at 0.05 eV/Å, so either may be a shelf and no true minimum.", "top_above_the_reactants_eV": {"rev-vdW-DF2": 0.84, "r²SCAN+rVV10": 0.89, "optB88-vdW": 0.8, "RPBE": 0.83, "range": "0.09 eV, 11% of their mean size (0.09 eV without RPBE)"}, "top_above_the_free_molecule_eV": {"rev-vdW-DF2": -1.56, "r²SCAN+rVV10": -1.86, "optB88-vdW": -1.5, "RPBE": -0.52, "range": "1.34 eV, 99% of their mean size (0.36 eV without RPBE)", "signs": "agree"}, "reaction_energy_eV": {"rev-vdW-DF2": 0.18, "r²SCAN+rVV10": 0.18, "optB88-vdW": 0.21, "RPBE": 0.14, "range": "0.07 eV, 39% of their mean size (0.03 eV without RPBE)", "signs": "agree"}, "rates": {"about": "By transition-state theory, at kT/h over the highest in free energy of the top and the two sides, with no tunnelling, diffusion or count of equivalent paths. Where two fragments meet, a constant is per site, and is to be multiplied by both coverages. The adsorbate's atoms vibrate harmonically on a rigid slab, with imaginary modes and those under 50 cm⁻¹ raised to that, which understates the entropy of what is loosely bound.", "°C": [200, 300, 400], "forward": {"rev-vdW-DF2_zero_point_change_to_the_top_eV": -0.07, "rev-vdW-DF2_prefactor_over_the_top_at_300_°C_per_s": "1.1e+13", "log10_rate_constant_per_s": {"rev-vdW-DF2": [4.8, 6.3, 7.3], "r²SCAN+rVV10": [4.2, 5.8, 6.9], "optB88-vdW": [5.2, 6.6, 7.6], "RPBE": [4.8, 6.3, 7.3], "range": [1.0, 0.8, 0.7], "range_without_RPBE": [1.0, 0.8, 0.7]}}, "backward": {"rev-vdW-DF2_zero_point_change_to_the_top_eV": 0.0, "rev-vdW-DF2_prefactor_over_the_top_at_300_°C_per_s": "3.4e+12", "log10_rate_constant_per_s": {"rev-vdW-DF2": [5.5, 6.8, 7.6], "r²SCAN+rVV10": [5.0, 6.3, 7.3], "optB88-vdW": [6.3, 7.4, 8.1], "RPBE": [5.1, 6.4, 7.3], "range": [1.3, 1.1, 0.8], "range_without_RPBE": [1.3, 1.1, 0.8]}}, "from_the_gas": {"about": "Of an ideal gas that is trapped at every collision, and then either leaves or takes this step, on 15 sites a nm².", "collisions_per_site_and_s_at_10_Pa": [12000.0, 11000.0, 10000.0], "log10_chance_per_collision": {"rev-vdW-DF2": [0.0, 0.0, 0.0], "r²SCAN+rVV10": [0.0, 0.0, 0.0], "optB88-vdW": [0.0, 0.0, 0.0], "RPBE": [-0.4, -1.0, -1.5], "range": [0.4, 1.0, 1.5], "range_without_RPBE": [0.0, 0.0, 0.0]}}}, "in_rev-vdW-DF2": {"apart": {"CH2CO*": "C to 1 Ir; C to 2 Ir; O to 2 Ir", "CH2C*": "C to 4 Ir; C to 1 Ir", "O*": "O to 2 Ir"}, "along_the_path": {"before": {"eV_against_the_top_on_the_structures_mesh": -0.85, "parting_C4–O5_Å": 1.38, "bonded": "C to 1 Ir; C to 2 Ir; O to 2 Ir"}, "top": {"eV_against_the_top_on_the_structures_mesh": 0.0, "parting_C4–O5_Å": 2.06, "bonded": "C to 1 Ir; C to 2 Ir; O to 2 Ir"}, "after": {"eV_against_the_top_on_the_structures_mesh": -0.33, "parting_C4–O5_Å": 2.94, "bonded": "C to 1 Ir; C to 2 Ir; O to 2 Ir"}}, "at_the_top": {"bonds_to_the_slab_Å": {"C1–Ir(s)": [2.21], "C4–Ir(s)": [1.89, 2.09], "O5–Ir(s)": [1.98, 1.99]}, "own_bonds_Å": {"C1–H2": 1.09, "C1–H3": 1.09, "C1–C4": 1.4}, "bader_charge_e": -0.83, "bader_charges_e": {"C1": -0.05, "H2": 0.09, "H3": 0.1, "C4": -0.22, "O5": -0.75}, "work_function_eV": {"clean": 5.81, "with_it": 5.49}, "d_band_centre_of_the_bonded_atoms_when_clean_eV": -2.02, "largest_move_of_a_slab_atom_Å": 0.19, "wavenumbers_cm-1": "396i 183 266 313 397 426 461 538 683 900 918 1293 1397 3011 3098", "structure_Å": "C1 0.00 0.00 2.28; H2 0.01 -0.98 2.77; H3 0.52 0.80 2.81; C4 -1.07 0.29 1.44; O5 -0.96 2.35 1.42; Ir(s) 0.52 -0.11 0.14; Ir(s) -2.38 -0.08 0.12; Ir(s) -2.40 2.68 0.09; Ir(s) 0.48 2.68 0.09"}}, "notes": ["No barrier was sought between the gas and its adsorbed state."], "run_times": ["a search for a fragment's poses with the learned potential PET-MAD (85 atoms): 597 s on 16 vCPUs (Intel Xeon).", "a search for a step's saddles with the learned potential PET-MAD (85 atoms): 1,037 s on 16 vCPUs (Intel Xeon).", "rev-vdW-DF2 search for a saddle and its ends in our DFT code, with the learned potential PET-MAD choosing the steps (85 atoms): 1,365 s on 16 vCPUs (Intel Xeon).", "rev-vdW-DF2 relaxation of a slab in our DFT code (80 atoms): 58 s on 16 vCPUs (Intel Xeon).", "rev-vdW-DF2 single point on a slab in our DFT code, with a search for lower electronic states, 3 runs (80 to 85 atoms): 42 to 1,289 s each on 16 vCPUs (AMD EPYC, Intel Xeon).", "r²SCAN+rVV10 single point on a slab in our DFT code, with a search for lower electronic states, 2 runs (80 to 85 atoms): 184 to 277 s each on 16 vCPUs (AMD EPYC, Intel Xeon).", "optB88-vdW single point on a slab in our DFT code, with a search for lower electronic states, 2 runs (80 to 85 atoms): 92 to 99 s each on 16 vCPUs (Intel Xeon).", "RPBE single point on a slab in our DFT code, with a search for lower electronic states, 2 runs (80 to 85 atoms): 84 s each on 16 vCPUs (AMD EPYC, Intel Xeon).", "searches for saddles and their ends with a learned potential, and not DFT (85 atoms): 20 s on one shared H100.", "rev-vdW-DF2 force constants of an adsorbate by finite differences in our DFT code (85 atoms): 766 s on 16 vCPUs (AMD EPYC)."]}